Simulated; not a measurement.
{"formula": "LaAlO3", "space_group": "R-3c", "property": "a dopant's or impurity's charge states, levels and formation energy", "of": {"defect": "As on O's site"}, "series": ["Guests on O's site in LaAlO3 (R-3c)", "As on O's site in different crystals"], "results": {"r²SCAN": {"method": {"name": "r²SCAN supercell at one k-point, searched from several starting structures in PBEsol, corrected for its size, and set against HSE06's band edges, with the energies of the states that are stable or nearly so from a larger supercell of 200 atoms", "program": "VASP 6.6.1 for the supercells and the alignment of the band edges, and our DFT code for the host's permittivities, gap in HSE06 and competing phases, with our own scripts for the search, the relaxations and the size correction", "known_error": "As it's run here, 23 levels of single acceptors were 0.20 eV from measured ones on average, or 48% of their mean depth, and mostly too deep. It gave no value for 1 more, which may be the harder ones. The tests of the method as it's run here weren't blind: the calculation, and our rules for which values count, were refined after results on those cases had been seen, though nothing was fitted to them. With earlier builds and no larger supercell, a blind test missed our pass mark on 15 acceptors, whose depths were 0.20 eV from measured ones on average (75% of the mean depth), and mostly too large. Formation energies were checked only for 8 interstitial 3d metals in Si, and were 0.43 eV (16%) from measured ones on average, and mostly too low.", "formation_energies": "They are VASP's, all lowered by 0.15 eV, which is our DFT code's difference from it on single points at a charge of +1, each with its own elements. That is because VASP's PAW files here are lighter. At a charge of +7 the shifted energy still lies about 0.22 eV above our DFT code's."}, "values": {"host_band_gap_in_HSE06_eV": 5.32, "stable_charges": [7, 5, 3, 1, 0, -1], "further_charges_may_be_stable": true, "transition_levels": [{"charges": "+7/+5", "above_valence_band_eV": 0.45, "below_conduction_band_eV": 4.87}, {"charges": "+5/+3", "below_conduction_band_eV": 3.54}, {"charges": "+3/+1", "above_valence_band_eV": 2.14, "below_conduction_band_eV": 3.18}, {"charges": "+1/0", "above_valence_band_eV": 2.79, "below_conduction_band_eV": 2.53}, {"charges": "0/-1", "above_valence_band_eV": 2.79, "below_conduction_band_eV": 2.53}], "formation_energy_with_fermi_level_at_valence_band_top_eV": {"+7": -4.8, "+6": -3.57, "+5": -3.9, "+4": -2.0, "+3": -0.35, "+2": 1.81, "+1": 3.92, "0": 6.71, "-1": 9.51}, "formation_energy_with_fermi_level_in_mid_gap_eV": 6.58, "growth_for_these_energies": {"favours_the_defect": "most", "chemical_potentials_from_elements_at_0_K_eV": {"As": -0.03, "O": -4.12}, "in_equilibrium_with": ["solid LaAs₂ from the Materials Project", "solid LaAs from the Materials Project", "solid Al₂O₃ from the Materials Project"]}, "unpaired_electrons": {"+7": 0, "+5": 0, "+3": 0, "+1": 0, "0": 1, "-1": 0}, "capture_of_a_carrier": {"charge_before": -1, "captures": "hole", "zero_phonon_line_eV": 2.79, "relaxation_energy_eV": 0.75, "mean_phonon_energy_meV": 56, "huang_rhys_factor": 13.4, "classical_barrier_to_nonradiative_capture_eV": 1.39, "emission_peak_if_radiative_eV": 2.04, "emission_width_at_300_K_eV": 0.54}}, "bader_charges": {"method": "Bader's partition of r²SCAN's density in our DFT code, on VASP's structures and spins, in units of e. They are usually much smaller than formal charges.", "by_the_cell's_charge": {"+7": {"guest": 2.64, "atom_that_it_replaces": -1.58, "nearest_neighbours": [{"element": "O", "count": 5, "mean_charge": -1.37, "in_the_perfect_crystal": -1.58}]}, "+5": {"guest": 1.38, "atom_that_it_replaces": -1.58, "nearest_neighbours": [{"element": "O", "count": 4, "mean_charge": -1.37, "in_the_perfect_crystal": -1.58}]}, "+3": {"guest": 0.4, "atom_that_it_replaces": -1.58, "nearest_neighbours": [{"element": "O", "count": 2, "mean_charge": -1.37, "in_the_perfect_crystal": -1.58}]}, "+1": {"guest": -0.72, "atom_that_it_replaces": -1.58, "nearest_neighbours": [{"element": "Al", "count": 2, "mean_charge": 2.57, "in_the_perfect_crystal": 2.6}, {"element": "O", "count": 1, "mean_charge": -1.36, "in_the_perfect_crystal": -1.58}]}, "0": {"guest": -1.26, "atom_that_it_replaces": -1.58, "nearest_neighbours": [{"element": "La", "count": 4, "mean_charge": 2.05, "in_the_perfect_crystal": 2.15}, {"element": "Al", "count": 2, "mean_charge": 2.57, "in_the_perfect_crystal": 2.6}, {"element": "O", "count": 1, "mean_charge": -1.53, "in_the_perfect_crystal": -1.58}]}, "−1": {"guest": -1.67, "atom_that_it_replaces": -1.58, "nearest_neighbours": [{"element": "La", "count": 4, "mean_charge": 2.02, "in_the_perfect_crystal": 2.15}, {"element": "Al", "count": 2, "mean_charge": 2.56, "in_the_perfect_crystal": 2.6}]}}}, "second_code": {"method": "Our DFT code repeated the stable states in r²SCAN as single points on VASP's structures and spins, with its own PAW files and its own energies of the elements. It then searched each for a lower electronic state, with the spin free and the atoms held. The structures, the band edges, any change in a larger supercell and any hydrogen-like estimate are taken from the first calculation, so those aren't checked.", "levels_above_valence_band": {"(+7/+5)": {"VASP_eV": 0.45, "dft_eV": 0.5, "difference_as_percent_of_the_gap": 1.0}, "(+5/+3)": {"dft_eV": 1.8, "difference_as_percent_of_the_gap": 0.5}, "(+3/+1)": {"VASP_eV": 2.14, "dft_eV": 2.17, "difference_as_percent_of_the_gap": 0.6}, "(+1/0)": {"VASP_eV": 2.79, "dft_eV": 2.81, "difference_as_percent_of_the_gap": 0.4}, "(0/−1)": {"VASP_eV": 2.79, "dft_eV": 2.77, "difference_as_percent_of_the_gap": -0.4}}, "formation_energy_from_the_elements_in_mid_gap": {"VASP_eV": 10.81, "dft_eV": 10.66, "difference_as_percent": -1.4}, "search_by_charge": {"+7": "It found no state more than 0.05 eV lower.", "+5": "It found no state more than 0.05 eV lower.", "+3": "It found no state more than 0.05 eV lower.", "+1": "It found no state more than 0.05 eV lower.", "0": "It found no state more than 0.05 eV lower.", "−1": "It found no state more than 0.05 eV lower."}}, "g0w0": {"method": "Our DFT code ran G₀W₀ from r²SCAN, without spin–orbit coupling, on the host's own cell, with a k-mesh of 3×3×3, and on the defect's closed shells, with the supercell's 80 sites and one k-point. A closed shell's quasiparticle gives the level with the atoms held, and our own code corrects that for the cell's size, taking its charge as a point. VASP's energy of the relaxation that follows is added where an electron leaves, and subtracted where one arrives. A level that takes several electrons at once is the mean of its steps. These levels weren't converged in the cell's size or checked against measurements, and a d or f level can depend strongly on the functional from which G₀W₀ starts.", "host's_gap_eV": 5.89, "levels": {"(+5/+3)": {"r²SCAN's_level_as_percent_of_HSE06's_gap": 33, "G₀W₀'s_level_above_its_valence_band_eV": 2.0, "as_percent_of_its_gap": 34, "steps": [{"from_charge": 5, "to_charge": 4, "G₀W₀'s_level_with_the_atoms_held_eV": 4.1, "r²SCAN's_relaxation_energy_in_the_first_supercell_eV": 2.0, "change_in_a_larger_supercell_eV": 0.14}, {"from_charge": 3, "to_charge": 4, "G₀W₀'s_level_with_the_atoms_held_eV": 0.98, "r²SCAN's_relaxation_energy_in_the_first_supercell_eV": 0.7, "change_in_a_larger_supercell_eV": 0.09}]}, "(+3/+1)": {"r²SCAN's_level_as_percent_of_HSE06's_gap": 40, "G₀W₀'s_level_above_its_valence_band_eV": 2.31, "as_percent_of_its_gap": 39, "steps": [{"from_charge": 3, "to_charge": 2, "G₀W₀'s_level_with_the_atoms_held_eV": 4.71, "change_in_a_larger_supercell_eV": -0.15}, {"from_charge": 1, "to_charge": 2, "G₀W₀'s_level_with_the_atoms_held_eV": 1.57, "r²SCAN's_relaxation_energy_in_the_first_supercell_eV": 0.69, "change_in_a_larger_supercell_eV": -0.04}]}, "(+1/0)": {"r²SCAN's_level_as_percent_of_HSE06's_gap": 52, "G₀W₀'s_level_above_its_valence_band_eV": 3.06, "as_percent_of_its_gap": 52, "steps": [{"from_charge": 1, "to_charge": 0, "G₀W₀'s_level_with_the_atoms_held_eV": 5.27, "r²SCAN's_relaxation_energy_in_the_first_supercell_eV": 2.23, "change_in_a_larger_supercell_eV": 0.01}]}, "(0/−1)": {"r²SCAN's_level_as_percent_of_HSE06's_gap": 53, "G₀W₀'s_level_above_its_valence_band_eV": 2.96, "as_percent_of_its_gap": 50, "steps": [{"from_charge": -1, "to_charge": 0, "G₀W₀'s_level_with_the_atoms_held_eV": 2.35, "change_in_a_larger_supercell_eV": -0.24}]}}}}, "HSE06": {"method": {"name": "HSE06 supercell at one k-point, with the atoms relaxed from where r²SCAN left them after a search in PBEsol, and corrected for its size, with r²SCAN's changes of energy in a larger supercell of 200 atoms", "program": "Our DFT code, after the semilocal runs in VASP 6.6.1, with our own scripts for the search, the relaxations and the size correction", "known_error": "As it's run here, 22 levels of single acceptors were 0.12 eV from measured ones on average, or 29% of their mean depth. It gave no value for 2 more, which may be the harder ones. The tests of the method as it's run here weren't blind: the calculation, and our rules for which values count, were refined after results on those cases had been seen, though nothing was fitted to them."}, "values": {"host_band_gap_eV": 5.48, "stable_charges": [7, 5, 3, 1, -1], "transition_levels": [{"charges": "+7/+5", "above_valence_band_eV": 0.59, "below_conduction_band_eV": 4.89}, {"charges": "+5/+3", "above_valence_band_eV": 1.92, "below_conduction_band_eV": 3.56}, {"charges": "+3/+1", "above_valence_band_eV": 2.18, "below_conduction_band_eV": 3.3}, {"charges": "+1/-1", "above_valence_band_eV": 2.83, "below_conduction_band_eV": 2.64}]}}, "DD-RSH-CAM": {"method": {"name": "DD-RSH-CAM supercell at one k-point, with the atoms relaxed from where r²SCAN left them after a search in PBEsol, and corrected for its size, with r²SCAN's changes of energy in a larger supercell of 200 atoms", "program": "Our DFT code, after the semilocal runs in VASP 6.6.1, with our own scripts for the search, the relaxations and the size correction", "known_error": "As it's run here, 20 levels of single acceptors were 0.53 eV from measured ones on average, or 122% of their mean depth, and mostly too deep. We count that as a miss. It gave no value for 4 more, which may be the harder ones. The tests of the method as it's run here weren't blind: the calculation, and our rules for which values count, were refined after results on those cases had been seen, though nothing was fitted to them."}, "values": {"host_band_gap_eV": 6.42, "stable_charges": [7, 5, 3, 1, -1], "transition_levels": [{"charges": "+7/+5", "above_valence_band_eV": 1.36, "below_conduction_band_eV": 5.06}, {"charges": "+5/+3", "above_valence_band_eV": 2.76, "below_conduction_band_eV": 3.66}, {"charges": "+3/+1", "above_valence_band_eV": 2.93, "below_conduction_band_eV": 3.49}, {"charges": "+1/-1", "above_valence_band_eV": 3.57, "below_conduction_band_eV": 2.84}]}}}, "formation_energy_from_the_elements_in_mid_gap": {"about": "The guest comes from its element at 0 K, and any atom that it replaces returns to its own, so no compound limits their chemical potentials. The Fermi level is in the middle of HSE06's gap, and each method has its own lowest charge there. The elements have r²SCAN's structures and magnetic orders in each method, but for weak moments and moves worth under 0.05 eV, and any change that r²SCAN found in a larger supercell is added in each. Unless it's noted otherwise, the r²SCAN and rev-vdW-DF2 values are VASP's, shifted by our DFT code's difference from it on single points in r²SCAN. The HSE06 value comes from the same code and supercells as its levels, with no dispersion forces. The rev-vdW-DF2 value comes from single points in VASP on r²SCAN's structures and spins, at each charge within 0.5 eV of the lowest in r²SCAN. HSE06's and rev-vdW-DF2's formation energies haven't been checked against measurements.", "r²SCAN": {"program": "VASP, shifted towards our DFT code", "charge": 1, "energy_eV": 10.66}, "HSE06": {"program": "our DFT code", "charge": 1, "energy_eV": 10.34, "by_charge_with_fermi_level_at_valence_band_top_eV": {"+7": -1.78, "+5": -0.6, "+3": 3.24, "+1": 7.6, "−1": 13.27}}, "rev-vdW-DF2": {"program": "VASP, shifted towards our DFT code", "charge": 1, "energy_eV": 10.5}, "agreement": {"on_the_sign": "they agree", "spread_eV": 0.32, "spread_as_percent_of_the_mean_size": 3}}, "explaining_quantities": {"about": "These are for the first supercell, and the charges that came out stable, except those whose energy is only an estimate. Each functional relaxes from the last one's structure, and stops once it's predicted to gain under 8 meV more (16 in r²SCAN, after its first step), so distances may be a few hundredths of an Å off its own minimum, or still the last one's. One k-point can split bonds that should be equal, by as much as 6% for a soft centre in a narrow gap, and so a splitting of that size doesn't show a real distortion. A guest's move off its site may be false too. Orbitals are Kohn–Sham ones at the supercell's one k-point, which misses the band edges, and count from that functional's own valence-band top with no correction for the cell's charge, so they aren't transition levels. The nearest atoms needn't all be bonded.", "host_band_edges_on_r²SCAN's_structure_with_the_mean_potentials_aligned": {"r²SCAN": {"valence_band_top_eV": 0.0, "conduction_band_bottom_eV": 4.39}, "HSE06": {"valence_band_top_eV": -0.78, "conduction_band_bottom_eV": 4.54}}, "host_static_permittivity_in_r²SCAN_principal_values": [26.1, 26.1, 29.2], "r²SCAN": {"moments_and_shares": "within VASP's atomic spheres", "by_charge": {"+7": {"nearest_atoms_Å": {"O": [1.78, 1.8, 1.81, 1.81]}, "guest_off_its_site_Å": 1.69, "largest_move_of_a_host_atom_Å": 1.63, "the_cell's_moment_μB": 0, "highest_filled_orbital": {"eV": -0.22, "percent_on_the_guest": 0}, "lowest_empty_orbital": {"eV": 2.44, "percent_on_the_guest": 27}}, "+5": {"guest_off_its_site_Å": 0.67, "largest_move_of_a_host_atom_Å": 0.54, "the_cell's_moment_μB": 0, "highest_filled_orbital": {"eV": -0.28, "percent_on_the_guest": 0}, "lowest_empty_orbital": {"eV": 2.93, "percent_on_the_guest": 29}}, "+3": {"nearest_atoms_Å": {"O": [1.89]}, "guest_off_its_site_Å": 0.76, "largest_move_of_a_host_atom_Å": 0.53, "the_cell's_moment_μB": 0, "highest_filled_orbital": {"eV": 1.14, "percent_on_the_guest": 40}, "lowest_empty_orbital": {"eV": 3.45, "percent_on_the_guest": 34}}, "+1": {"nearest_atoms_Å": {"O": [1.99], "Al": [2.22, 2.27]}, "guest_off_its_site_Å": 0.11, "largest_move_of_a_host_atom_Å": 0.6, "the_cell's_moment_μB": 0, "highest_filled_orbital": {"eV": 1.48, "percent_on_the_guest": 40}, "lowest_empty_orbital": {"eV": 3.69, "percent_on_the_guest": 32}}, "0": {"nearest_atoms_Å": {"Al": [2.23, 2.23], "O": [2.71], "La": [2.75]}, "guest_off_its_site_Å": 0.06, "largest_move_of_a_host_atom_Å": 0.36, "the_cell's_moment_μB": 1, "moment_on_the_guest_μB": 0.33, "highest_filled_orbital": {"percent_on_the_guest": 40}, "lowest_empty_orbital": {"eV": 2.47, "percent_on_the_guest": 40}}, "-1": {"nearest_atoms_Å": {"Al": [2.2, 2.2], "La": [2.66]}, "guest_off_its_site_Å": 0.05, "largest_move_of_a_host_atom_Å": 0.3, "the_cell's_moment_μB": 0, "highest_filled_orbital": {"eV": 1.97, "percent_on_the_guest": 40}, "lowest_empty_orbital": {"eV": 4.77, "percent_on_the_guest": 1}}}}, "HSE06": {"moments_and_shares": "Hirshfeld's and Voronoi's, in our DFT code", "nearest_atoms_of_the_replaced_atom_Å": {"Al": [1.91]}, "by_charge": {"+7": {"nearest_atoms_Å": {"O": [1.76, 1.79, 1.79, 1.79]}, "guest_off_its_site_Å": 1.7, "largest_move_of_a_host_atom_Å": 1.65, "the_cell's_moment_μB": 0, "highest_filled_orbital": {"eV": -0.22, "percent_on_the_guest": 0}, "lowest_empty_orbital": {"eV": 4.02, "percent_on_the_guest": 25}}, "+5": {"guest_off_its_site_Å": 0.68, "largest_move_of_a_host_atom_Å": 0.57, "the_cell's_moment_μB": 0, "highest_filled_orbital": {"eV": -0.27, "percent_on_the_guest": 0}, "lowest_empty_orbital": {"eV": 4.54, "percent_on_the_guest": 26}}, "+3": {"guest_off_its_site_Å": 0.76, "largest_move_of_a_host_atom_Å": 0.56, "the_cell's_moment_μB": 0, "highest_filled_orbital": {"eV": 1.53, "percent_on_the_guest": 44}, "lowest_empty_orbital": {"eV": 4.75, "percent_on_the_guest": 31}}, "+1": {"nearest_atoms_Å": {"O": [1.94], "Al": [2.23, 2.27]}, "guest_off_its_site_Å": 0.12, "largest_move_of_a_host_atom_Å": 0.64, "the_cell's_moment_μB": 0, "highest_filled_orbital": {"eV": 1.83, "percent_on_the_guest": 47}, "lowest_empty_orbital": {"eV": 5.1, "percent_on_the_guest": 32}}, "-1": {"nearest_atoms_Å": {"Al": [2.21, 2.21], "La": [2.68]}, "guest_off_its_site_Å": 0.05, "largest_move_of_a_host_atom_Å": 0.3, "the_cell's_moment_μB": 0, "highest_filled_orbital": {"eV": 2.37, "percent_on_the_guest": 49}, "lowest_empty_orbital": {"eV": 5.9, "percent_on_the_guest": 2}}}}, "DD-RSH-CAM": {"moments_and_shares": "Hirshfeld's and Voronoi's, in our DFT code", "nearest_atoms_of_the_replaced_atom_Å": {"Al": [1.91]}, "by_charge": {"+7": {"nearest_atoms_Å": {"O": [1.78, 1.78]}, "guest_off_its_site_Å": 1.68, "largest_move_of_a_host_atom_Å": 1.64, "the_cell's_moment_μB": 0, "highest_filled_orbital": {"eV": -0.22, "percent_on_the_guest": 0}, "lowest_empty_orbital": {"eV": 5.44, "percent_on_the_guest": 23}}, "+5": {"guest_off_its_site_Å": 0.63, "largest_move_of_a_host_atom_Å": 0.61, "the_cell's_moment_μB": 0, "highest_filled_orbital": {"eV": -0.19, "percent_on_the_guest": 18}, "lowest_empty_orbital": {"eV": 6.01, "percent_on_the_guest": 25}}, "+3": {"nearest_atoms_Å": {"O": [1.83]}, "guest_off_its_site_Å": 0.72, "largest_move_of_a_host_atom_Å": 0.6, "the_cell's_moment_μB": 0, "highest_filled_orbital": {"eV": 1.91, "percent_on_the_guest": 46}, "lowest_empty_orbital": {"eV": 5.97, "percent_on_the_guest": 31}}, "+1": {"nearest_atoms_Å": {"O": [1.92], "Al": [2.24, 2.28]}, "guest_off_its_site_Å": 0.1, "largest_move_of_a_host_atom_Å": 0.69, "the_cell's_moment_μB": 0, "highest_filled_orbital": {"eV": 2.13, "percent_on_the_guest": 49}, "lowest_empty_orbital": {"eV": 6.3, "percent_on_the_guest": 31}}, "-1": {"nearest_atoms_Å": {"Al": [2.22, 2.22], "La": [2.7, 2.77]}, "guest_off_its_site_Å": 0.04, "largest_move_of_a_host_atom_Å": 0.31, "the_cell's_moment_μB": 0, "highest_filled_orbital": {"eV": 2.69, "percent_on_the_guest": 51}, "lowest_empty_orbital": {"eV": 6.93, "percent_on_the_guest": 3}}}}}, "structure": {"host": {"relaxed_in": "r²SCAN", "relaxed_by": "our DFT code", "cell": {"a": 5.369, "c": 13.111}, "sites": [["La", "6a", 0, 0, 0.25], ["Al", "6b", 0, 0, 0], ["O", "18e", 0.47, 0, 0.25]], "starting_structure": "a measured one from the Crystallography Open Database"}, "defect_in_r²SCAN": {"supercell_vectors_Å": [[-5.369, 3.1, 8.74], [-5.369, -3.1, -8.74], [0.0, -6.199, 8.74]], "the_16_nearest_atoms_from_the_guest_by_charge_Å": {"+7": [["O", -1.61, -0.68, -0.3], ["O", -0.08, -0.29, 1.75], ["O", -0.2, 1.71, 0.52], ["O", 0.51, -1.5, -0.87], ["O", 1.29, 0.73, -1.05], ["La", 2.2, -0.99, 1.12], ["Al", -1.36, 1.1, 2.02], ["La", -1.52, 1.36, -1.74], ["Al", -1.04, -2.49, -0.11], ["Al", 1.56, 2.5, -0.24], ["Al", 1.61, -0.67, -2.41], ["O", 0.11, -3.1, 1.07], ["O", 2.72, 1.58, 0.99], ["O", -2.69, 1.64, 0.99], ["O", 0.08, 0.05, -3.31], ["O", 0.34, 3.28, -1.55]], "+5": [["O", 0.6, 1.79, -0.18], ["O", 0.63, 0.43, 1.74], ["O", 0.62, -0.43, -1.74], ["O", 0.61, -1.79, 0.18], ["Al", -0.71, -1.84, -1.31], ["Al", -0.7, 1.86, 1.3], ["La", 2.71, 0.01, 0.0], ["La", -0.61, -1.69, 2.4], ["La", -0.61, 1.7, -2.4], ["O", -1.88, 0.99, 2.32], ["O", -1.88, -0.98, -2.35], ["O", -1.9, -2.54, -0.18], ["O", -1.9, 2.55, 0.16], ["La", -3.31, 0.01, 0.0], ["O", 2.41, -1.57, 2.22], ["O", 2.41, 1.59, -2.22]], "+3": [["O", 0.58, -1.77, 0.13], ["O", 0.54, 0.49, 1.74], ["Al", -0.76, -1.85, -1.29], ["Al", -0.73, 1.87, 1.32], ["O", 0.59, -0.93, -2.29], ["La", 2.59, 0.0, 0.07], ["O", 0.63, 2.54, 0.17], ["La", -0.58, 1.65, -2.29], ["La", -0.69, -1.67, 2.37], ["O", -1.95, -2.34, 0.02], ["O", -1.96, 0.81, 2.21], ["O", 2.05, 1.44, -1.98], ["O", -1.97, 2.54, 0.22], ["O", -2.01, -1.06, -2.3], ["La", -3.3, -0.02, 0.07], ["O", 2.24, -1.63, 2.35]], "+1": [["O", 1.12, -0.45, -1.58], ["Al", -0.05, -1.92, -1.13], ["Al", 0.17, 1.87, 1.28], ["O", 1.45, 2.37, 0.01], ["O", -1.2, 0.99, 2.32], ["La", 0.09, 1.77, -2.19], ["O", -1.34, -1.04, -2.25], ["O", 1.33, -2.48, 0.06], ["La", -2.82, 0.02, 0.03], ["La", 0.12, -1.63, 2.35], ["La", 2.87, 0.12, 0.14], ["O", -1.23, 2.62, 0.22], ["O", 1.47, 0.97, 2.31], ["O", -1.32, -2.71, -0.16], ["O", -2.37, -1.44, 2.08], ["O", -2.39, 1.56, -2.06]], "0": [["Al", 0.25, 1.87, 1.19], ["Al", 0.16, -1.81, -1.3], ["O", 1.52, -0.67, -2.14], ["La", -2.74, 0.04, -0.06], ["La", 0.23, -1.62, 2.26], ["O", -1.12, 1.08, 2.32], ["O", 1.54, 2.38, -0.09], ["La", 0.22, 1.66, -2.29], ["O", 1.51, -2.42, -0.1], ["O", -1.15, -1.01, -2.42], ["O", 1.58, 0.95, 2.2], ["O", -1.15, 2.64, 0.14], ["La", 2.91, 0.07, -0.03], ["O", -1.17, -2.66, -0.29], ["O", -2.26, -1.42, 1.98], ["O", -2.25, 1.55, -2.17]], "-1": [["Al", 0.22, 1.8, 1.25], ["Al", 0.22, -1.78, -1.28], ["La", -2.66, 0.01, -0.01], ["La", 0.24, -1.58, 2.25], ["La", 0.24, 1.58, -2.26], ["O", 1.49, -0.76, -2.31], ["O", 1.49, 0.81, 2.3], ["La", 2.86, 0.01, -0.02], ["O", 1.64, 2.36, 0.09], ["O", 1.65, -2.36, -0.13], ["O", -1.2, -1.11, -2.39], ["O", -1.08, -2.68, -0.18], ["O", -1.2, 1.15, 2.38], ["O", -1.08, 2.69, 0.15], ["O", -2.25, -1.46, 2.07], ["O", -2.25, 1.5, -2.11]]}}}, "notes": {"on all the methods": ["Charges from +7 to −1 were calculated, in a supercell of 80 atoms whose images lie 10.7 Å apart. There, at one mean-value k-point, away from Γ, VASP relaxed 152 defect structures with PBEsol, and then, with r²SCAN, the best at each charge that the defect held. A relaxation stops, often at its first step in the second functional, once it is predicted to gain under 4 meV more in the first or 8 meV in the second (16 after its first step), and that gain is counted. One that runs out of steps may have up to 50 meV left. The size correction (after Kumagai and Oba) uses a static permittivity of 26 to 29 by axis. Of the structures in PBEsol, 80 began from random distortions, at charges of +7, +5, +4, +3, +2, +1, 0 and −1, and 16 of these came to no usable end. Where PBEsol left other forms near the best there, the lowest few were relaxed in r²SCAN too. Last, 22 in PBEsol began from the best structure of a nearby charge, which led to a lower state at a charge of +7. That stage, with its finds carried to nearby charges, lowered the first supercell's own state by 0.44 eV at +7. Since the first supercell's size can decide between close structures, five more of them, at charges of +5, +3, 0 and −1, were relaxed in r²SCAN in a larger one too. No clearly lower state came of that.", "Only the nearest neighbours are listed, so longer bonds may be left out.", "Every value leaves out spin–orbit coupling, which in r²SCAN hardly changes the host's gap.", "The host was relaxed with its symmetry kept. On a coarser k-mesh that both codes took, VASP's gap with the supercell's PAW files differs from our DFT code's in HSE06 by +0.005 eV (+0.1%), and in DD-RSH-CAM by +0.012 eV (+0.2%).", "DD-RSH-CAM's share of exact exchange comes from the electronic permittivity in r²SCAN, and wasn't made self-consistent. Fitted to the screening in the random-phase approximation on r²SCAN's bands, its inverse range is 1.53 Å⁻¹.", "The search can still miss a lower structure. In 91 settled defects of a random sample, twelve further random starting structures at each charge that they held lowered the least energy at some Fermi level by over 0.1 eV in 11, in r²SCAN's first supercell. The median of those falls was 0.4 eV (17% of the gap), and the largest 1.9 eV. Counting unstable charges too, 27 of 424 states fell by over 0.1 eV. This record's values include no such further random structures.", "At a charge of +7, the search's last stage replaced its earlier state, for a gain of under 0.5 eV. That earlier state could still be the lower in a larger supercell or a hybrid.", "To scale any error here, 0.1 eV is 1.9% of this crystal's gap in HSE06. The tests and other runs of ours that the methods' notes cite mostly used earlier builds of the programs."], "on r²SCAN": ["Aligned by the mean electrostatic potential, HSE06's valence-band top lies 0.78 eV below r²SCAN's, and its conduction-band bottom 0.14 eV above r²SCAN's, whose gap is 4.39 eV with the supercell's settings. Unless it is said below, a deep level stays put while those edges move, so its depth changes by that edge's shift.", "With r²SCAN, VASP also relaxed the states that are stable or nearly so in a larger supercell, of 200 atoms whose images lie 14.2 Å apart, and corrected them likewise. That changed their energies by −0.33 eV at +7, −0.32 eV at +6, −0.20 eV at +5, −0.07 eV at +4, +0.02 eV at +3, −0.13 eV at +2, −0.17 eV at +1, −0.16 eV at 0 and −0.40 eV at −1. The results include those changes, while the structures are the first cell's. Any other charge takes the change of the nearest one that was repeated. Counting from the valence-band top, the first cell alone gave (+7/+5) at 0.39 eV; (+5/+3) at 1.66 eV; (+3/+1) at 2.23 eV; (+1/0) at 2.78 eV; (0/−1) at 3.03 eV. A still larger cell might move (+5/+3), (0/−1) and the formation energy by up to as much again, either way.", "The level (+7/+5) takes more than one electron at once (negative U), and there the charge +6 lies 0.78 eV higher. The level (+5/+3) takes more than one electron at once (negative U), and there the charge +4 lies 0.13 eV higher. The level (+3/+1) takes more than one electron at once, but there the charge +2 lies 0.03 eV higher, so near that a negative U isn't shown.", "At a charge of −1, it has 2 Al at 2.20 Å and 4 La at 2.66 to 2.86 Å, where O had 2 Al at 1.90 Å and 4 La at 2.52 to 2.85 Å. At a charge of 0, with one unpaired electron and 44% of the atoms' spin on one As, it has 2 Al at 2.23 Å, 1 O at 2.71 Å and 4 La at 2.75 to 2.91 Å, where O had 2 Al at 1.90 Å, 4 La at 2.52 to 2.85 Å and 1 O at 2.68 Å. At a charge of +1, it has 1 O at 1.99 Å, 2 Al at 2.22 to 2.27 Å and 2 La at 2.81 to 2.86 Å, where O had 2 Al at 1.90 Å and 3 La at 2.52 to 2.68 Å (of which 1 La is now 2.82 Å away). At a charge of +3, it has 2 O at 1.88 Å and 1 La at 2.88 Å, where O had 2 Al at 1.90 Å and 3 La at 2.52 to 2.68 Å (of which 2 La are now 2.98 to 3.30 Å away and 2 Al are now 2.38 to 2.40 Å away), and lies 0.8 Å off the site. At a charge of +5, it has 4 O at 1.90 Å, where O had 2 Al at 1.90 Å and 3 La at 2.52 to 2.68 Å (of which 3 La are now 3.00 to 3.31 Å away and 2 Al are now 2.37 Å away), and lies 0.7 Å off the site.", "At a charge of −1 the defect can capture a hole from the valence-band top, which frees 2.79 eV. The atoms then move, by 3.5 amu^½ Å in mass-weighted distance, and give 0.75 eV to phonons, so the emission peaks at 2.04 eV. That relaxation includes its change of −0.10 eV from the first supercell to the larger one in r²SCAN, since that cell changed the two charges' energies unequally. Of the first supercell's 0.85 eV, 0.40 eV is the correction for the cell's size, mostly for the ions' polarisation beyond it. The motion and its forces are only those within the cell. By the forces that set off that motion, the phonons' mean energy is 56 meV, and so the Huang–Rhys factor is 13. That makes the band 0.48 eV wide at half its height in the cold, and 0.54 eV at 300 K. The two states' parabolas cross 1.4 eV up, which is the classical barrier to capture without light. Any error in HSE06's gap passes into these energies. Stiff modes rule the phonons' mean energy, so the Huang–Rhys factor is a lower bound. The hole is taken from its band's edge, though by this method it first traps itself in this crystal, by 0.36 eV, which would lower the zero-phonon line by as much. In our tests of an earlier version of this method in GaN, emission peaks were 0.15 to 0.9 eV too low, or 4 to 26% of its gap.", "At a charge of +3 at least one starting structure didn't settle, or moved atoms too far out for this cell, and is left out. Much of the conduction-band bottom lies on La, whose 4f levels r²SCAN misplaces, so the defect's levels are less sure than usual. At a charge of +7 the correction for the cell's size is 4.4 eV. It takes the charge as a point, and hasn't been tested here at so high a charge, so what rests on that state is less sure than usual.", "O₂ is taken as no richer than at 1000 K and 1 bar, and all else is at 0 K. With the Fermi level less than 0.78 eV above the valence-band top its energy is below zero, so it would form until it had pushed the Fermi level back.", "The size correction reaches 4.4 eV in the first supercell, so the energy at a charge of +7, +6, +5 and +4 is less sure. The level (+7/+5) lies inside r²SCAN's own valence band, and would leave the gap if it moved with that edge to HSE06's. By this method, the last hole at a charge of +7 is bound hardly more deeply, if at all, than one that traps itself in the perfect crystal, which gains 0.36 eV with its self-interaction avoided. So it may belong or pass to the host, and that charge may not be stable. The charge 0 is stable by only 0.01 eV, which is within this method's error, so it may not be stable at all. Its structure at a charge of +7 isn't described here, and may differ by bonds that are broken or made. HSE06 often makes so wide a gap too narrow, by a few tenths of an eV or, in the widest, by over 2 eV, so levels may lie further from one edge or both than is given, and one just inside the true gap may be missed. The edges' error also passes into the formation energies of charged states, and of those with a shallow or localised carrier.", "The chemical potentials rest on energies at 0 K in r²SCAN, by our DFT code, of the elements, the host and any competing phases, each relaxed within its symmetry and searched for lower magnetic states in small cells. Those phases were picked from lists of known and predicted crystals by earlier calculations and learned potentials' estimates, so one may have been missed. Unmeasured cells that seem to be only the host with a little of the guest weren't counted."], "on HSE06": ["Our DFT code then relaxed the perfect cell and nine of the defect's structures in HSE06, on the same lattice. The perfect cell's atoms moved by up to 0.03 Å, which gained 0.03 eV, and the defect's structures were given the same moves beforehand. The valence-band top and the gap of 5.48 eV are HSE06's by our DFT code for the crystal's own cell, whose atoms were relaxed likewise, but on a k-mesh and with its symmetry kept. That widened the gap by 0.16 eV.", "At each structure's end our DFT code searched for a lower electronic state, with the net spin free. The atoms were held in that search, so it can miss a state that is lower only once they have moved. For the states that count it found none more than 0.03 eV lower.", "With r²SCAN, VASP also relaxed the states that are stable or nearly so in a larger supercell, of 200 atoms whose images lie 14.2 Å apart, and corrected them likewise. That changed their energies by −0.33 eV at +7, −0.32 eV at +6, −0.20 eV at +5, −0.07 eV at +4, +0.02 eV at +3, −0.13 eV at +2, −0.17 eV at +1, −0.16 eV at 0 and −0.40 eV at −1. HSE06 wasn't run in that cell, and its energies at those charges are given the same changes. A still larger cell might move a level by up to as much again, either way. Any other charge takes the change of the nearest one that was repeated.", "As the Fermi level rises through the gap, the defect's charge goes from +7 to +5, then +3, then +1, then −1. (+7/+5) lies 0.59 eV above the valence-band top and 4.89 eV below the conduction-band bottom. It takes more than one electron at once (negative U), and there the charge +6 lies 1.20 eV higher. (+5/+3) lies 1.92 eV above the valence-band top and 3.56 eV below the conduction-band bottom. It takes more than one electron at once (negative U), and there the charge +4 lies 0.25 eV higher. (+3/+1) lies 2.18 eV above the valence-band top and 3.30 eV below the conduction-band bottom. It takes more than one electron at once (negative U), and there the charge +2 lies 0.12 eV higher. (+1/−1) lies 2.83 eV above the valence-band top and 2.64 eV below the conduction-band bottom. It takes more than one electron at once (negative U), and there the charge 0 lies 0.13 eV higher.", "At a charge of −1, it has 2 Al at 2.21 Å and 4 La at 2.68 to 2.87 Å, where O had 2 Al at 1.91 Å and 4 La at 2.49 to 2.87 Å. At a charge of +1, it has 1 O at 1.94 Å, 2 Al at 2.23 to 2.27 Å and 2 La at 2.82 to 2.86 Å, where O had 2 Al at 1.91 Å and 3 La at 2.49 to 2.69 Å (of which 1 La is now 2.81 Å away).", "The defect's own relaxation in HSE06 gained 0.12 eV at +7, 0.07 eV at +6, 0.06 eV at +5, 0.05 eV at +4, 0.05 eV at +3, 0.03 eV at +2, 0.04 eV at +1, 0.02 eV at 0 and 0.04 eV at −1.", "The following capture's numbers are only for information, and aren't settled, since one of its two states isn't counted as stable. At a charge of 0 the defect can capture an electron from the conduction-band bottom, which frees 2.77 eV. The atoms then move, by 3.5 amu^½ Å in mass-weighted distance, and give 0.94 eV to phonons, so the emission peaks at 1.83 eV. That relaxation includes its change of +0.01 eV from the first supercell to the larger one in r²SCAN, since that cell changed the two charges' energies unequally. Of the first supercell's 0.93 eV, 0.39 eV is the correction for the cell's size, mostly for the ions' polarisation beyond it. The motion and its forces are only those within the cell. By the forces that set off that motion, the phonons' mean energy is 62 meV, and so the Huang–Rhys factor is 15. That makes the band 0.57 eV wide at half its height in the cold, and 0.62 eV at 300 K. The two states' parabolas cross 0.89 eV up, which is the classical barrier to capture without light. Any error in HSE06's gap passes into these energies. This capture is at the level (0/−1), 2.71 eV above the valence-band top and 2.77 eV below the conduction-band bottom. That isn't among the levels above, since the state at a charge of 0 misses being stable by 0.13 eV where it comes nearest. In that state, with one unpaired electron and 46% of the atoms' spin on one As, it has 2 Al at 2.24 Å, 1 O at 2.69 Å and 4 La at 2.73 to 2.92 Å, where O had 2 Al at 1.91 Å, 4 La at 2.49 to 2.87 Å and 1 O at 2.69 Å.", "At a charge of +3 at least one starting structure didn't settle, or moved atoms too far out for this cell, and is left out. Much of the conduction-band bottom lies on La, whose 4f levels r²SCAN misplaces, so the defect's levels are less sure than usual. At a charge of +7 the correction for the cell's size is 3.0 eV. It takes the charge as a point, and hasn't been tested here at so high a charge, so what rests on that state is less sure than usual.", "In the study in r²SCAN, the last hole at a charge of +7 is bound hardly more deeply, if at all, than one that traps itself in the perfect crystal, which gains 0.36 eV with its self-interaction avoided. So it may belong or pass to the host, and that charge may not be stable. HSE06 often makes so wide a gap too narrow, by a few tenths of an eV or, in the widest, by over 2 eV, so levels may lie further from one edge or both than is given, and one just inside the true gap may be missed."], "on DD-RSH-CAM": ["Our DFT code then relaxed the perfect cell and nine of the defect's structures in DD-RSH-CAM, on the same lattice. The perfect cell's atoms moved by up to 0.02 Å, which gained 0.02 eV, and the defect's structures were given the same moves beforehand. The valence-band top and the gap of 6.42 eV are DD-RSH-CAM's by our DFT code for the crystal's own cell, whose atoms were relaxed likewise, but on a k-mesh and with its symmetry kept. That widened the gap by 0.10 eV. DD-RSH-CAM's share of exact exchange falls from 100% at short range to 23% at long range, which is the inverse of the crystal's electronic permittivity, and is half way between at 0.3 Å.", "At each structure's end our DFT code searched for a lower electronic state, with the net spin free. The atoms were held in that search, so it can miss a state that is lower only once they have moved. For the states that count it found none more than 0.03 eV lower.", "With r²SCAN, VASP also relaxed the states that are stable or nearly so in a larger supercell, of 200 atoms whose images lie 14.2 Å apart, and corrected them likewise. That changed their energies by −0.33 eV at +7, −0.32 eV at +6, −0.20 eV at +5, −0.07 eV at +4, +0.02 eV at +3, −0.13 eV at +2, −0.17 eV at +1, −0.16 eV at 0 and −0.40 eV at −1. DD-RSH-CAM wasn't run in that cell, and its energies at those charges are given the same changes. A still larger cell might move a level by up to as much again, either way. Any other charge takes the change of the nearest one that was repeated.", "As the Fermi level rises through the gap, the defect's charge goes from +7 to +5, then +3, then +1, then −1. (+7/+5) lies 1.36 eV above the valence-band top and 5.06 eV below the conduction-band bottom. It takes more than one electron at once (negative U), and there the charge +6 lies 1.27 eV higher. (+5/+3) lies 2.76 eV above the valence-band top and 3.66 eV below the conduction-band bottom. It takes more than one electron at once (negative U), and there the charge +4 lies 0.40 eV higher. (+3/+1) lies 2.93 eV above the valence-band top and 3.49 eV below the conduction-band bottom. It takes more than one electron at once (negative U), and there the charge +2 lies 0.17 eV higher. (+1/−1) lies 3.57 eV above the valence-band top and 2.84 eV below the conduction-band bottom. It takes more than one electron at once (negative U), and there the charge 0 lies 0.16 eV higher.", "That puts (+7/+5) 4.87 eV, (+5/+3) 3.55 eV, (+3/+1) 3.18 eV, (+1/0) 2.53 eV and (0/−1) 2.53 eV below HSE06's conduction-band bottom.", "At a charge of −1, it has 2 Al at 2.22 Å and 4 La at 2.70 to 2.87 Å, where O had 2 Al at 1.90 Å and 4 La at 2.51 to 2.86 Å. At a charge of +1, it has 1 O at 1.92 Å, 2 Al at 2.24 to 2.28 Å and 2 La at 2.84 Å, where O had 2 Al at 1.90 Å and 3 La at 2.51 to 2.69 Å (of which 1 La is now 2.81 Å away).", "The defect's own relaxation in DD-RSH-CAM gained 0.15 eV at +7, 0.12 eV at +6, 0.15 eV at +5, 0.11 eV at +4, 0.11 eV at +3, 0.06 eV at +2, 0.06 eV at +1, 0.03 eV at 0 and 0.04 eV at −1.", "The following capture's numbers are only for information, and aren't settled, since one of its two states isn't counted as stable. At a charge of −1 the defect can capture a hole from the valence-band top, which frees 3.41 eV. The atoms then move, by 3.5 amu^½ Å in mass-weighted distance, and give 0.78 eV to phonons, so the emission peaks at 2.63 eV. That relaxation includes its change of −0.10 eV from the first supercell to the larger one in r²SCAN, since that cell changed the two charges' energies unequally. Of the first supercell's 0.88 eV, 0.41 eV is the correction for the cell's size, mostly for the ions' polarisation beyond it. The motion and its forces are only those within the cell. By the forces that set off that motion, the phonons' mean energy is 59 meV, and so the Huang–Rhys factor is 13. That makes the band 0.51 eV wide at half its height in the cold, and 0.56 eV at 300 K. The two states' parabolas cross 2.2 eV up, which is the classical barrier to capture without light. Any error in DD-RSH-CAM's gap passes into these energies. This capture is at the level (0/−1), 3.41 eV above the valence-band top and 3.00 eV below the conduction-band bottom. That isn't among the levels above, since the state at a charge of 0 misses being stable by 0.16 eV where it comes nearest. In that state, with one unpaired electron and 48% of the atoms' spin on one As, it has 2 Al at 2.24 Å, 1 O at 2.70 Å and 4 La at 2.76 to 2.91 Å, where O had 2 Al at 1.90 Å, 4 La at 2.51 to 2.86 Å and 1 O at 2.69 Å.", "At a charge of +3 at least one starting structure didn't settle, or moved atoms too far out for this cell, and is left out. Much of the conduction-band bottom lies on La, whose 4f levels r²SCAN misplaces, so the defect's levels are less sure than usual. At a charge of +7 the correction for the cell's size is 3.0 eV. It takes the charge as a point, and hasn't been tested here at so high a charge, so what rests on that state is less sure than usual.", "In the study in r²SCAN, the last hole at a charge of +7 is bound hardly more deeply, if at all, than one that traps itself in the perfect crystal, which gains 0.36 eV with its self-interaction avoided. So it may belong or pass to the host, and that charge may not be stable. In our tests on oxides of Zn, Cd or main-group metals, DD-RSH-CAM's gap was usually wider than the measured one, in nine of them by 0.7 eV on average. So this gap may be too wide, and levels may lie nearer one edge or both than is given."]}, "run_times": ["HSE06 single point, with a search for lower states, in our DFT code, 2 runs (80 atoms): 123 to 240 s each on 8 vCPUs (AMD EPYC).", "HSE06 relaxation, with a search for lower states, in our DFT code, 10 runs (80 atoms): 300 to 3,984 s each on 8 vCPUs (AMD EPYC, Intel Xeon).", "HSE06 band edges of the host in our DFT code (10 atoms): 9 s on 16 vCPUs (AMD EPYC).", "HSE06 relaxation of the host's own cell in our DFT code (10 atoms): 35 s on 8 vCPUs (Intel Xeon).", "HSE06 band edges of the host in our DFT code (10 atoms): 36 s on 8 vCPUs (Intel Xeon).", "DD-RSH-CAM single point, with a search for lower states, in our DFT code, 2 runs (80 atoms): 349 to 1,018 s each on 8 vCPUs (AMD EPYC).", "DD-RSH-CAM relaxation, with a search for lower states, in our DFT code, 10 runs (80 atoms): 354 to 6,832 s each on 8 vCPUs (AMD EPYC, Intel Xeon).", "DD-RSH-CAM band edges of the host in our DFT code (10 atoms): 19 s on 16 vCPUs (AMD EPYC).", "DD-RSH-CAM relaxation of the host's own cell in our DFT code (10 atoms): 54 s on 8 vCPUs (Intel Xeon).", "DD-RSH-CAM band edges of the host in our DFT code (10 atoms): 38 s on 8 vCPUs (AMD EPYC).", "HSE06 single point of a reference in our DFT code, 2 runs (2 atoms): 10 to 57 s each on 8 vCPUs (AMD EPYC).", "r²SCAN single point, with a search for lower states, in our DFT code, 7 runs (80 atoms): 42 to 165 s each on 8 vCPUs (AMD EPYC, Intel Xeon).", "r²SCAN single point of a reference in our DFT code, 2 runs (2 atoms): 6 to 9 s each on 8 vCPUs (AMD EPYC).", "G₀W₀ of the host in our DFT code (10 atoms): 23 s on 16 vCPUs (Intel Xeon).", "G₀W₀ of a doped supercell in our DFT code, 4 runs (80 atoms): 78 to 104 s each on 16 vCPUs (AMD EPYC)."]}